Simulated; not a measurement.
{"formula": "VH2", "space_group": "I4/mmm", "property": "surface energy and work function", "of": {"face": "(1 0 0)", "termination": "VH2, with VH2 at 1.54 Å beneath it as cut"}, "method": {"name": "r²SCAN on a slab", "program": "dft", "known_error": "In our r²SCAN tests on four faces of Fe and Ni, work functions were 0.25 to 1.0 eV too low, and Fe's mean surface energy matched measurement; other magnets' are untested."}, "notes": ["The slab was started in the crystal's magnetic order, and no other was tried at the face.", "The surface stress is rough: in our test on one face of a metal, it went from 0.8 to 1.9 N/m with the mesh and the thickness.", "The moments are sizes, for each element's outermost atoms, however deep those lie. Each is within a sphere whose radius is about 0.4 of its atom's shortest bond, so a change in that bond at the face changes the value by that alone.", "The cut breaks 46.8 V–V (3.01 to 3.09 Å) and 31.2 V–H (1.86 Å) bonds per nm², for the two new faces together.", "The slab is bare and stoichiometric. A learned potential (PET-OMat) chose its cut and starting positions, from which r²SCAN relaxed it. A reconstruction may have been missed, and no other thickness was tried."], "caution": "The crystal's structure or ground state is in some doubt; see the notes after the results.", "structure": {"cell": {"a": 3.087, "c": 4.155}, "sites": [["V", "2a", 0, 0, 0], ["H", "4d", 0, 0.5, 0.25]], "relaxed_in": "r²SCAN", "starting_structure": "a measured one from the Crystallography Open Database", "slab": {"atoms": 24, "thickness_A": 12.3, "surface_cell": {"a": 3.09, "b": 4.15, "gamma": 90.0}}}, "values": {"surface_energy_J_per_m2": 1.78, "work_function_eV": 3.16, "tensile_surface_stress_averaged_over_directions_N_per_m": 0.1, "outer_atoms_move_out_from_slab_middle_A": {"V": -0.15, "H": 0.06}, "moment_within_spheres_of_topmost_atoms_μB": {"V": 1.69}, "their_moment_within_spheres_in_the_crystal_μB": {"V": 1.31}}, "ground_state": {"method": "r²SCAN", "program": "dft", "energy_above_hull_meV_per_atom": 0, "magnetic_order": "antiferromagnetic"}, "notes_on_the_results": {"notes": ["Another cut of this face gives 1.49 J/m².", "The remaining notes are on the crystal's structure and ground state.", "The crystal's relaxation began in space group Fm-3m with 3 atoms in the primitive cell, and didn't keep that symmetry.", "Only some starts reach its moments, and DFT often gives such a metal moments that the real one lacks, so this one's may not be real."]}, "run_times": {"this_property": ["The learned potential PET-OMat, first guess at the structure, which DFT may not use (6 atoms): 10 s on 4 vCPUs (AMD EPYC).", "The learned potential PET-OMat, screening and relaxations of candidate slabs, 3 runs (at most 96 atoms): from 34 s (1 face) to 2.5 min (12 faces) on 16 vCPUs (AMD EPYC), summing to 4.1 min.", "r²SCAN relaxation in a fixed cell, 4 runs (spin-polarised, cell with vacuum): from 21 s (30 atoms, 84 k-points, 8 steps) to 54 s (60 atoms, 45 k-points, 4 steps) on 16 vCPUs (AMD EPYC), summing to 2.5 min.", "r²SCAN single point, 8 runs (spin-polarised): from 10 s (6 atoms, 4,914 k-points) to 63 s (60 atoms, 91 k-points, cell with vacuum) on 16 vCPUs, summing to 4.2 min.", "Together these used 2.9 vCPU-hours.", "These runs were for 4 cuts of its faces together."]}}